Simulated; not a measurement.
{"formula": "Sr6PN2I3", "space_group": "C2/m", "property": "spin–orbit splittings at the band edges", "method": {"name": "r²SCAN with spin–orbit coupling", "program": "dft", "known_error": "In our tests on 11 semiconductors with no atom heavier than tellurium, r²SCAN's split-off energies were typically 5% under the measured ones (in Carrier and Wei, arXiv:cond-mat/0403409), while its gaps are usually too narrow, and its spin splittings have had only one test against measurement (Sakano et al., arXiv:1205.3005)."}, "notes": ["The bands, and so the gap, were made self-consistent with spin–orbit coupling, with no atom moved.", "The crystal has an inversion, which with time reversal keeps every level twofold, so no band's spins are split.", "Coordinates of k are in the reciprocal axes of the conventional cell.", "The remaining notes are on the crystal's structure and ground state.", "The gap in r²SCAN+rVV10 is typically 20 to 30% too narrow, by our tests."], "values": {"r²SCAN_gap_without_the_coupling_eV": 2.11, "r²SCAN_gap_with_the_coupling_eV": 2.11, "valence_top_at": "zone-boundary point k = (0, 1, 0)", "conduction_bottom_at": "zone-boundary point k = (0.5, 0.5, −0.5)", "valence_spin_splitting_meV": 0, "valence_spin_splitting_coefficient_α_eV_Å": 0, "conduction_spin_splitting_meV": 0, "conduction_spin_splitting_coefficient_α_eV_Å": 0}, "structure": {"cell": {"a": 7.193, "b": 12.456, "c": 8.121, "beta": 107.21}, "sites": [["Sr", "4i", 0.3048, 0, 0.8237], ["Sr", "8j", 0.2412, 0.1821, 0.178], ["P", "2a", 0, 0, 0], ["N", "4g", 0, 0.3332, 0], ["I", "2d", 0, 0.5, 0.5], ["I", "4h", 0, 0.1613, 0.5]], "relaxed_in": "r²SCAN+rVV10", "starting_structure": "a calculated one from the Alexandria database"}, "ground_state": {"method": "r²SCAN+rVV10", "program": "dft", "energy_above_hull_meV_per_atom": 22, "magnetic_order": "none"}, "notes_on_the_results": {"notes": ["Without the coupling, neither edge is a threefold level that lies clear of the other bands, so no split-off energy is given."]}, "run_times": {"this_property": ["r²SCAN single point, 2 runs (12 atoms): 15 s (24 k-points) and 18 s (108 k-points) on 4 vCPUs (Intel Xeon).", "r²SCAN single point with band energies (12 atoms, 24 k-points, bands at 78 k-points): 13 s on 16 vCPUs (Intel Xeon).", "r²SCAN single point with band energies (12 atoms, 24 k-points, bands at 39 k-points): 36 s on 4 vCPUs (Intel Xeon).", "r²SCAN+SOC single point with band energies (12 atoms, 24 k-points, with a search for the band edges over many further k-points): 24 s on 16 vCPUs (Intel Xeon).", "Together these used 14 vCPU-minutes."]}}